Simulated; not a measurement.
{"material": "amorphous Al₅₇Ti₂₉Hf₁₄ oxide", "nominal_atomic_percent": {"Al": 20.99, "Hf": 5.16, "O": 63.17, "Ti": 10.68}, "how_its_cells_were_made": "The learned potential PET-MAD-S 1.6 cooled 6 melts of about 101 atoms (starting temperature 3100 to 3600 K) at 69 to 79 K/ps, with its pressure corrected to DFT's, to 45% of their starting temperature, and then to 300 K in a few ps. VASP, in r²SCAN+rVV10 without spin, then relaxed each glass's atoms and volume at 0 K. Springs kept the hot anions from pairing. So fast a quench leaves more disorder than a real glass has, and the composition may really crystallise or unmix.", "cell": "Number 1 of 6. One cell's values scatter about the glass's.", "atoms_in_the_cell": {"Al": 22, "Hf": 5, "O": 65, "Ti": 11}, "structure": {"method": "A learned potential's quench, last relaxed in r²SCAN+rVV10 by our DFT code.", "cubic_cell_side_angstrom": 10.389, "positions_angstrom": {"Al": [[3.0, 8.08, 6.48], [6.76, 0.88, 10.28], [4.23, 6.83, 4.65], [1.86, 3.71, 6.69], [5.18, 5.68, 10.2], [2.75, 6.35, 2.58], [5.9, 8.28, 9.88], [1.42, 1.83, 10.06], [9.88, 0.05, 0.19], [9.36, 4.99, 7.78], [2.95, 7.9, 0.08], [1.74, 0.64, 7.12], [3.83, 10.24, 8.75], [1.24, 0.58, 2.77], [7.63, 9.1, 1.5], [6.61, 9.78, 7.38], [9.79, 2.74, 5.91], [8.64, 6.69, 9.84], [7.5, 3.99, 0.04], [8.67, 1.77, 8.46], [2.02, 5.09, 9.12], [7.21, 1.07, 4.99]], "Hf": [[0.33, 6.26, 5.15], [0.61, 8.22, 8.23], [4.19, 3.01, 9.37], [2.27, 3.64, 3.71], [9.88, 9.95, 5.02]], "O": [[3.54, 4.99, 10.11], [7.65, 8.02, 10.39], [0.15, 8.86, 10.1], [10.19, 1.24, 9.26], [8.06, 6.14, 3.82], [9.44, 7.96, 5.13], [5.8, 4.03, 9.89], [8.4, 5.02, 9.31], [9.96, 0.98, 3.42], [3.71, 8.59, 4.91], [0.81, 0.82, 1.08], [3.29, 3.42, 5.56], [4.6, 7.34, 0.26], [9.05, 5.47, 6.07], [6.69, 5.67, 0.98], [3.07, 2.04, 0.54], [2.83, 3.82, 8.14], [6.04, 6.64, 8.84], [8.83, 1.19, 5.86], [6.56, 4.37, 3.3], [5.98, 9.7, 0.68], [6.0, 6.71, 4.86], [1.39, 7.37, 6.43], [2.12, 7.68, 1.61], [5.29, 9.15, 8.39], [0.95, 2.13, 6.57], [7.65, 2.36, 9.77], [7.04, 8.19, 6.6], [9.46, 6.99, 8.28], [8.75, 3.69, 1.39], [4.14, 6.73, 6.57], [4.51, 6.5, 2.86], [9.37, 8.84, 2.17], [3.3, 9.61, 10.3], [3.1, 10.27, 2.37], [8.26, 0.27, 0.83], [1.98, 6.97, 9.26], [0.83, 4.2, 5.23], [7.65, 0.25, 8.51], [0.31, 6.57, 3.18], [4.11, 3.54, 2.92], [6.03, 0.48, 6.19], [0.98, 3.69, 10.18], [3.22, 0.71, 6.06], [8.85, 3.42, 4.51], [2.2, 1.68, 3.76], [7.42, 1.62, 3.26], [1.32, 9.72, 4.12], [6.89, 8.06, 2.78], [4.81, 1.08, 3.98], [7.82, 9.76, 4.51], [9.02, 3.21, 7.45], [0.77, 4.94, 7.75], [2.59, 6.04, 4.34], [9.91, 6.24, 0.68], [1.97, 4.93, 1.96], [5.0, 1.04, 9.53], [2.46, 1.18, 8.66], [5.04, 2.62, 7.58], [6.62, 5.01, 6.64], [6.29, 2.79, 5.11], [2.67, 9.24, 7.74], [5.67, 1.77, 1.4], [0.42, 3.25, 2.67], [0.34, 9.87, 6.93]], "Ti": [[8.97, 2.47, 2.88], [7.49, 4.69, 5.0], [5.98, 6.62, 7.0], [0.17, 7.62, 1.73], [5.62, 2.66, 3.09], [7.6, 7.94, 4.65], [0.26, 4.43, 1.3], [4.18, 0.58, 1.06], [6.41, 6.18, 2.7], [4.69, 2.14, 5.98], [3.35, 0.03, 4.29]]}}, "density": {"method": "The volume that VASP's r²SCAN+rVV10 gave after the learned potential's quench.", "known_error": "It was 4% from the measured density (root mean square) in 45 oxide glasses and dense films.", "g_per_cm3": 4.52}, "thermal_conductivity": {"method": "Calculated by the harmonic theory of Allen and Feldman, in r²SCAN+rVV10 without spin, by our plane-wave PAW DFT code. That relaxed the cell's atoms again at its volume, to 0.003 eV/Å, and found its force constants by perturbation theory, at 500 eV and Γ. They were interpolated to 4×4×4 wavevectors, with the long-ranged forces of the Born charges. A mode's diffusivity sums its couplings to the others by the heat flux, and we gave that sum's delta function a Gaussian's standard deviation of 1.4 meV, which is four spacings of the lower half of the modes. The modes have Bose–Einstein statistics, and the structure is frozen at every temperature. Anharmonicity, the long free paths of sound waves, any electrons' heat and a film's interfaces are left out.", "known_error": "It usually reads low, and it failed its check on films. For about 55 bulk oxide glasses at room temperature, it gave a median 0.8 of the measured value, and 0.65 to 1.1 for eight in ten. About a quarter of those were measured as diffusivities, which we multiplied by our own heat capacities. For 19 oxide and nitride films the median was 0.8 too, but that range was 0.5 to 1.6, and it predicted the changes between one laboratory's films no better than assuming none. In–Zn and In–Ga–Zn oxides read 0.45 to 0.75, and no oxide of Hf or Zr could be checked. Other temperatures are nearly unchecked, and the cold values can be much lower still, as Si₃N₄'s was at 100 K.", "at_300_k_w_per_m_k": 1.2, "along_x_y_and_z_at_300_k_w_per_m_k": [1.24, 1.2, 1.15], "by_temperature_w_per_m_k": {"100 K": 0.455, "150 K": 0.719, "200 K": 0.927, "250 K": 1.08, "300 K": 1.2, "400 K": 1.34, "500 K": 1.43, "600 K": 1.48}}, "dielectric_response": {"method": "Perturbation theory in r²SCAN+rVV10 by our DFT code, on a shifted 2×2×2 mesh, with the ions' part from the harmonic modes at Γ. One soft mode can dominate that part in a cell.", "known_error": "These weren't themselves checked against measurements. In 356 oxide cells both constants were a median 2% above those of a method in VASP, whose static constant erred by about 25% against measured oxides. That one was 1.6 to 1.8 times too high for five of nine films with much La or Zr, and only 0.4 to 0.6 of the four highest measured constants, those of Nb₂O₅, SrTa₂O₆, LaLuO₃ and a bismuth borate.", "electronic_dielectric_constant": 3.9, "static_dielectric_constant": 14.9, "mean_born_charges_e": {"Al": 3.05, "Hf": 4.93, "O": -2.18, "Ti": 4.52}}, "run_times": ["r²SCAN+rVV10 relaxation, perturbation theory with a field and Allen–Feldman sums in our DFT code (103 atoms): 483 s on 16 vCPUs (AMD EPYC)."]}